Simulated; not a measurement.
{"formula": "Ba3Te4O11", "space_group": "P-1", "property": "orbital make-up of the electronic states", "method": {"name": "r²SCAN, with Löwdin's projections of the states", "program": "our DFT code", "known_error": "In our tests on 61 crystals, our DFT code and VASP agreed within 0.05 eV on a centre and 1 point on a share nine times in ten, but another choice of orbitals often changes a share by 10 to 60% of itself, and typically moves a centre by 0.1 eV, or by 0.3 for an early metal's d and 0.7 for a metal's p."}, "notes": ["Our DFT code projects the states on free atoms' orbitals, made orthogonal by Löwdin's method, and our own script averages over energy, so counts and shares are approximate.", "A shell's centre is the mean energy of the middle 80% of its filled states, over all its element's atoms, and its marks are the means around their 10% and 90% points. Its count includes its share of the bonds, so a formally empty shell has one too.", "What a shell has below the lowest energy that is counted, as in the 2s bands of N, O and F, is left out, so its count can be short.", "Energies are from the valence-band top, and states are counted down to −12 eV, or −17 for Ba 5p and Te 5s. A shell may have gaps between its marks, so its centre is a mean and needn't be a level. Weight in a distant band can pull a mark far out, and the centre too.", "The shares of the highest filled and the lowest empty state are means over any states that are degenerate with them. Those within 0.3 eV can differ, since a flatter band nearby can outweigh that state.", "The rest of the states lies in shells that aren't named, such as most elements' outer s, or in no orbital, as between the atoms. Most metals' empty p shells aren't projected on, so their neighbours' counts and shares take in part of that weight.", "The empty d shell of Ba is projected on for the shares, and not for the counts.", "The d shell of Ba is wide enough to take in part of the neighbours' states, so its weight in the filled states can be too high.", "These states are calculated without spin–orbit coupling, which would split Ba 5p and Te 5p.", "The remaining notes are on the crystal's structure and ground state.", "The gap in r²SCAN is typically 20 to 30% too narrow, by our tests."], "structure": {"cell": {"a": 7.948, "b": 9.518, "c": 10.079, "alpha": 97.93, "beta": 110.9, "gamma": 103.06}, "sites": [["Ba", "2i", 0.1416, 0.4089, 0.1767], ["Ba", "2i", 0.2839, 0.5432, 0.6269], ["Ba", "2i", 0.3097, 0.015, 0.1131], ["Te", "2i", 0.0497, 0.7596, 0.2829], ["Te", "2i", 0.0776, 0.8773, 0.7029], ["Te", "2i", 0.4391, 0.1935, 0.5387], ["Te", "2i", 0.4716, 0.3078, 0.943], ["O", "2i", 0.0039, 0.0573, 0.1535], ["O", "2i", 0.0581, 0.6771, 0.1082], ["O", "2i", 0.0657, 0.602, 0.3721], ["O", "2i", 0.1474, 0.2787, 0.4129], ["O", "2i", 0.2097, 0.7601, 0.8051], ["O", "2i", 0.264, 0.3518, 0.8104], ["O", "2i", 0.334, 0.8658, 0.3606], ["O", "2i", 0.4, 0.3156, 0.1], ["O", "2i", 0.405, 0.1023, 0.8787], ["O", "2i", 0.4612, 0.6075, 0.3608], ["O", "2i", 0.4817, 0.2069, 0.372]], "relaxed_in": "r²SCAN", "starting_structure": "a measured one from the Crystallography Open Database"}, "values": {"filled_shells": {"Ba 5p": {"electrons_per_atom": 5.9, "centre_eV": -10.43, "lower_mark_eV": -10.8, "upper_mark_eV": -9.0}, "Te 5s": {"electrons_per_atom": 1.3, "centre_eV": -7.93, "lower_mark_eV": -10.4, "upper_mark_eV": -0.9}, "Te 5p": {"electrons_per_atom": 2.0, "centre_eV": -3.83, "lower_mark_eV": -6.1, "upper_mark_eV": -1.1}, "O 2p": {"electrons_per_atom": 5.1, "centre_eV": -2.11, "lower_mark_eV": -5.4, "upper_mark_eV": -0.7}}, "shares_within_0.3_eV_of_the_valence_band_top_percent": {"O 2p": 68, "Te 5p": 15, "Te 5s": 12, "Ba 5d": 2, "the rest": 4}, "shares_within_0.3_eV_of_the_conduction_band_bottom_percent": {"Te 5p": 51, "O 2p": 23, "Ba 5d": 7, "Te 5s": 1, "the rest": 18}, "shares_of_the_highest_filled_state_percent": {"O 2p": 69, "Te 5p": 14, "Te 5s": 11, "Ba 5d": 2, "the rest": 4}, "shares_of_the_lowest_empty_state_percent": {"Te 5p": 51, "O 2p": 22, "Ba 5d": 7, "Te 5s": 1, "the rest": 18}}, "ground_state": {"method": "r²SCAN", "program": "our DFT code", "energy_above_hull_meV_per_atom": 0, "magnetic_order": "none"}, "notes_on_the_results": {"notes": ["The highest energy at which Ba 5p holds most of the states is −10.08 eV, and the next band begins 0.15 eV above that."]}, "run_times": {"this_property": ["Our DFT code, r²SCAN single point with density of states, 2 runs (36 atoms, 36 k-points, 288-point k-mesh for the density of states): 3.3 to 3.4 min each on 16 vCPUs (AMD EPYC).", "Of these, the runs added for the analysis of the shells (methods run: r²SCAN) used 53 vCPU-minutes.", "Of these, the runs added for the analysis of the band edges (methods run: r²SCAN) used 55 vCPU-minutes.", "A calculation may also rest on runs that weren't added for it."]}}